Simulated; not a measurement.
{"formula": "Na3CoF7", "space_group": "Cm", "property": "refractive index and optical absorption", "method": {"name": "r²SCAN+U by independent particles, moved to HSE06's gap, without excitons, local fields, phonons or spin–orbit coupling", "program": "dft", "known_error": "We have no test on magnets, and in our tests on 54 other crystals with direct gaps over 1.2 eV, it missed the refractive index measured below the gap by 3% on average."}, "notes": ["The onsets share the error of HSE06's gap. In our tests on 44 magnetic insulators of 3d metals, HSE06 missed the measured gap, mostly an edge of absorption, by 0.7 eV on average, and was usually too wide.", "Coordinates of k are in the reciprocal axes of the conventional cell.", "The remaining notes are on the crystal's structure and ground state.", "In our tests on five chlorides and bromides, the gap in r²SCAN with a U was up to 1.5 eV too narrow. We have tested no fluoride, whose gap may be several eV too narrow.", "r²SCAN+U can choose the wrong magnetic order, or give one to a crystal that really has none."], "caution": "Some of these results are doubtful; see the notes after them.", "structure": {"cell": {"a": 7.457, "b": 7.377, "c": 5.632, "beta": 115.81}, "sites": [["Na", "2a", 0, 0, 0], ["Na", "4b", 0.01, 0.2735, 0.5345], ["Co", "2a", 0.4995, 0, 0.0276], ["F", "2a", 0.3496, 0, 0.2107], ["F", "2a", 0.6545, 0, 0.8526], ["F", "2a", 0.979, 0, 0.6097], ["F", "4b", 0.1432, 0.3226, 0.2403], ["F", "4b", 0.3537, 0.1726, 0.8086]], "relaxed_in": "r²SCAN+U (U = 2.3 eV on Co)", "starting_structure": "a calculated one from the Open Quantum Materials Database"}, "values": {"refractive_index_at_long_wavelengths": 1.63, "electronic_permittivity": 2.65, "refractive_index_at_589_nm": 2.47, "refractive_index_at_589_nm_by_polarisation": {"at 22° from c": 1.62, "along b": 1.7, "at 48° from a": 4.09}, "birefringence_at_long_wavelengths": 0.187, "birefringence_at_589_nm": 2.473, "abbe_number": null, "onset_of_direct_absorption_at_1_per_μm_eV": 2.08, "onset_above_band_gap_eV": 0.01, "onset_of_direct_absorption_at_10_per_μm_eV": 2.11, "direct_absorption_at_589_nm_per_μm": 7.4, "efficiency_of_an_ideal_solar_cell_0.5_μm_thick_by_direct_absorption_percent": 15.1}, "ground_state": {"method": "r²SCAN+U", "program": "dft", "energy_above_hull_meV_per_atom": 61, "magnetic_order": "ferromagnetic", "kind_of_order_is_decided_in_this_method": false}, "notes_on_the_results": {"notes": ["Every transition is moved up by 1.34 eV, which makes the least direct gap 2.08 eV, as in HSE06. That is also its band gap, to within 0.02 eV.", "The transition across r²SCAN+U's least direct gap, at the zone-boundary point k = (0, 1, 0), is weak: its Kane energy 2|p|²/m is 0.07 eV, as a mean over polarisations. No transition at that point up to 3.0 eV higher has a mean Kane energy of 1 eV. But absorption is strong just above that gap, so the transition across the least direct gap doesn't describe the edge.", "Some polarisation reaches 1 per μm at 2.08 eV, but from 2.39 to 2.58 eV none does, and only at 2.64 eV do they all. The first polarisation lies at 47° from a and the last nearly perpendicular to the bc plane, 28° apart. In between, the strongest absorption falls back to 0.00 per μm, at 2.48 eV.", "Up to 9 eV, the mean ε₂, smoothed by 0.1 eV, has 7 peaks, of which the lowest in energy and the most prominent are 2.5 at 2.2 eV, 2.6 at 5.7 eV, 4.4 at 7.2 eV and 1.7 at 8.2 eV.", "Light of 589 nm lies above the direct gap, so the index there is the real part of a complex one, which we haven't tested and which can change fast with the wavelength. The mean index doesn't rise from 656 nm to 486, where it is 1.84 and 1.54, so it has no Abbe number.", "The mean indices, the absorption, its onsets and the efficiency are from n and k averaged over the three principal polarisations, whose permittivities are the eigenvalues of the complex tensor. The electronic permittivity is the mean of those eigenvalues in the static limit, and so needn't be the mean index squared. At 589 nm the three polarisations have indices of 1.62, 1.70 and 4.09, and coefficients 4πk/λ of 0.07, 0.04 and 22 per μm. The onsets that are given for single polarisations are for linear ones, which needn't be these. Where the polarisations differ much, a real film or powder can be far from their mean, depending on its grains' size and orientation.", "Sunlight (AM1.5G) offers 13.0 mA/cm² above the band gap of 2.07 eV, of which a film 500 nm thick on a mirror, with no reflection at its front, absorbs 9.3. With only the radiative loss of a perfect absorber with that gap, a film's efficiency would be 15.1%. That is as uncertain as the absorption near the edge.", "At photon energies where a polarisation has a negative ε₁ and an ε₂ under 0.05, it reflects light and hardly absorbs it, so its k counts as zero in the absorption, the onsets and the efficiency. That holds for a uniform film, and for these smeared lines, which have no far tails. Lines with tails could absorb much of that light, and so could a film of very fine grains, unless all three ε₁ are negative. Counting that k would raise the efficiency from 15.1 to 16.2%.", "The shift exceeds the gap that it corrects, so the strength of the absorption near the edge is uncertain. Where that absorption is strong, the index is uncertain too, even at long wavelengths. In a magnet one shift for all transitions is crude, and those within an ion's own shell, which colour many such crystals, are missing.", "The remaining notes are on the crystal's structure and ground state.", "The magnetic order is undecided, since the lowest states are too close to rank with confidence."]}, "run_times": {"this_property": ["HSE06 single point with band energies (11 atoms, 48 k-points, bands at 3 k-points, spin-polarised): 42 s on 16 vCPUs (AMD EPYC).", "r²SCAN+U single point with independent-particle optics (11 atoms, 288 k-points, 84 bands, k·p interpolation between the k-points, spin-polarised): 80 s on 16 vCPUs (Intel Xeon).", "r²SCAN+U single point with independent-particle optics (11 atoms, 288 k-points, 1 k-point for the optics, 20 empty bands, spin-polarised): 76 s on 16 vCPUs (Intel Xeon).", "Together these used 53 vCPU-minutes."]}}